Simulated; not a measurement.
{"formula": "Pd3BiP", "space_group": "Imma", "property": "electric field gradients and quadrupole couplings", "method": {"name": "r²SCAN", "program": "dft", "known_error": "In our tests on 74 crystals, 83 quadrupole couplings of various elements lay typically 10% from the measured ones, and within 25% four times in five, though small ones can be far off."}, "notes": ["The gradients are for atoms at rest. Vzz is the tensor's principal value of largest size. A coupling is the size of eQVzz/h, for the isotope's tabulated quadrupole moment Q (Stone, IAEA, INDC(NDS)-0833, 2021, and for Bi arXiv:2503.19488). A site's number counts its element's sites in the structure's order. The gradients are calculated with harder PAW data than usual, which can change the gradients at elements other than Bi by about a tenth.", "Spin–orbit coupling is left out, which can move the gradients at and beside Bi. In our tests it moved some heavy elements' by next to nothing, and Bi's in Bi₂Se₃ by over half."], "caution": "Some of these results are doubtful; see the notes after them.", "structure": {"cell": {"a": 5.96, "b": 9.44, "c": 6.633}, "sites": [["Pd", "4e", 0, 0.25, 0.0249], ["Pd", "8g", 0.25, 0.5739, 0.25], ["Bi", "4e", 0, 0.25, 0.4655], ["P", "4a", 0, 0, 0]], "relaxed_in": "r²SCAN", "starting_structure": "a calculated one from the Alexandria database"}, "values": {"sites": {"Pd1": {"Vzz_1e21_V_per_m2": null}, "Pd2": {"Vzz_1e21_V_per_m2": null}, "Bi": {"Vzz_1e21_V_per_m2": 37.8, "asymmetry": 0.56, "Vzz_axis": "along b", "isotope": "209Bi", "quadrupole_coupling_size_MHz": 386, "highest_NQR_line_MHz": 62.6}, "P": {"Vzz_1e21_V_per_m2": -3.42, "asymmetry": 0.36}}}, "ground_state": {"method": "r²SCAN", "program": "dft", "energy_above_hull_meV_per_atom": 87, "magnetic_order": "none"}, "notes_on_the_results": {"notes": ["In 10²¹ V/m², Vzz comes out as +3.89 (asymmetry 0.83) at Pd1 and −3.83 (asymmetry 0.56) at Pd2. That isn't given as a value, since it's what is left of large parts that cancel, on which our codes have disagreed.", "By Löwdin's projections, Bi's p orbital along the axis of Vzz holds 0.90 electrons, and the two across it 1.05 each on average. These counts move charge from anions to cations, so they compare only between sites with like neighbours, and to about 0.03 electron. In our tests an imbalance of under 0.2 electron followed the gradient poorly.", "At P, a coarser mesh of k-points may change the gradient by up to a quarter, or by 0.04 × 10²¹ V/m² where it is small.", "Where the asymmetry is near 1, Vzz's sign and axis say little."]}, "run_times": {"this_property": ["r²SCAN single point with electric field gradients, 2 runs (10 atoms, 800 eV cutoff): 47 s (1,152 k-points) and 91 s (2,400 k-points) on 16 vCPUs (Intel Xeon).", "r²SCAN single point (10 atoms, 576 k-points): 69 s on 4 vCPUs (Intel Xeon).", "Together these used 41 vCPU-minutes."]}}